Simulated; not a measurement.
{"material": "amorphous SiO₂/largely crystalline HfO₂ with an oxide layer of 75% Li and 25% Sc", "family": "dipole layers between amorphous silica and largely crystalline hafnia", "design": {"dopant": "Li", "codopant": "Sc", "share": 25}, "added_cations_1e14_per_cm2": {"Li": 5.44, "Sc": 1.81}, "method": "Learned potentials made this structure. NEP89 quenched the two films, and PET-MAD relaxed them, and then, with every mass set to 25 u, melted the middle of the stack at 5000 K, held it at 3200 K for 4.5 ps, cooled it to 1400 K in 9 ps and then to 100 K, and relaxed it. r²SCAN at 500 eV (PAW, Γ point, dipole correction) then relaxed it for up to 12 steps, towards 0.12 eV/Å. Atoms tagged 0 stayed where the potentials put them, and those tagged 2 moved as one body. The undoped stacks' and crystalline oxides' values were calculated beforehand in the DFT code, with the same PAW files. A threshold shift is the vacuum step of a blank, which is the same stack with a layer of HfO₂, less this stack's.", "check_against_measurements": "This method missed its check: for six elements, differences between mean shifts were 0.32 V off, where 0.25 was allowed and predicting no change gives 0.44. That supports a large change's direction, and not its size. The other quantities are unchecked. No measured shift was compared for Li. Measured with Sc alone, in other stacks: −0.05 V for a whole film of its oxide, with fixed charge taken out (Adachi et al., ECS Transactions 11(4), 157, 2007).", "limits": "There is no silicon channel, gate metal or fixed charge, and the layer was put at the interface by hand. The potentials have no explicit long-range electrostatics. PET-MAD's energies favour large dipoles more than r²SCAN's do, so it probably exaggerates differences between layers. The slab's free faces can set its gap. The melt's height is fixed by an assumed volume for each oxide, which the added thickness mostly repeats.", "note": "This is one small glass. Its step scatters from glass to glass by 0.6 to 1.2 V, depending on the layer, so only the mean of many is a prediction. A state's shares are as the DFT code divides it among the atoms, and another division would give other shares.", "zero_of_the_shifts": "The blank only adds HfO₂ to HfO₂, which should shift nothing, yet its vacuum step lies 0.26 ± 0.05 V from that of the stack with no layer, for an unknown cause. So the zero of these shifts is unsure by about that much, and those from the blank were mostly more negative than the measured ones.", "threshold_shift_of_all_cells_V": {"mean": -0.676, "standard_error": 0.066, "cells": 127, "mean_from_the_stack_with_no_layer": -0.414}, "r2SCAN": {"vacuum_step_hafnia_less_silica_eV": 0.022, "slab_gap_eV": 3.939, "highest_filled_state_shares": {"O": 0.96, "Si": 0.0, "Hf": 0.04, "Li": 0.0, "Sc": 0.0}, "lowest_empty_state_shares": {"O": 0.5, "Si": 0.06, "Hf": 0.34, "Li": 0.03, "Sc": 0.07}, "threshold_shift_V": -0.818, "largest_force_left_eV_per_angstrom": 0.099, "dopants": {"Li": {"effective_coordination_number": 3.11, "oxygen_bond_angstrom": 1.979, "share_of_its_oxygens_on_Si": 0.74, "share_of_its_oxygens_on_Hf": 0.63}, "Sc": {"effective_coordination_number": 5.16, "oxygen_bond_angstrom": 2.081, "share_of_its_oxygens_on_Si": 0.4, "share_of_its_oxygens_on_Hf": 0.7}}, "Si_O_Si_bridges": 38, "oxygens_on_one_Si": 20, "O_O_bonds": 0}, "structure_from_the_learned_potentials": {"cell_angstrom": [10.5, 10.5, 28.0], "elements": "O Si O O Si O O O Si O O O Si Si O O Si O O Si Si Si O O O O O O O Si Si O O Si O Si Si O Si O O O O O O O Si O O Si O Si O Si O Si O O O Si O O O Si O O Si Si O O O O O O Hf O O Hf O Hf O Hf O O Hf O O O O O O Hf O O Hf Hf O O Hf O Hf O O O O O O Hf Hf Hf O Hf O Hf Hf O Hf O O O O Hf O O O Hf Hf O O Hf O O O Hf O O Hf O O O Hf O O O Li Li O Li O Sc Li O Sc O Li Li O O", "tags": "11101001111001111000000001101101110011010000100011111010011010010000101122212222121121212211212111112211211111222112112211221221122212111222122111111111111111", "positions_angstrom": [[7.397, 2.091, 11.533], [7.511, 7.666, 12.109], [5.993, 6.208, 9.188], [5.727, 4.44, 7.462], [4.572, 7.167, 11.898], [9.86, 3.636, 6.063], [4.069, 10.345, 7.801], [8.434, 6.409, 12.443], [8.256, 9.445, 14.336], [6.714, 3.863, 9.84], [7.825, 2.626, 14.374], [3.89, 1.062, 5.459], [5.192, 7.603, 6.247], [6.082, 2.614, 10.658], [0.722, 5.73, 10.5], [3.111, 5.946, 9.296], [1.603, 6.532, 9.448], [2.062, 2.992, 5.811], [9.553, 6.292, 6.221], [6.739, 4.906, 8.62], [4.602, 10.347, 6.256], [10.162, 10.208, 6.688], [0.714, 2.523, 7.999], [4.682, 3.587, 5.374], [3.867, 2.398, 7.717], [5.982, 7.529, 12.612], [0.718, 8.066, 17.314], [0.279, 1.008, 5.891], [8.964, 2.084, 9.641], [8.499, 8.641, 9.51], [3.622, 2.554, 6.098], [1.561, 8.137, 9.904], [3.402, 7.872, 12.73], [6.621, 5.967, 17.57], [6.201, 0.14, 6.424], [4.479, 6.776, 9.09], [2.236, 1.832, 10.988], [0.736, 1.599, 10.351], [4.22, 1.172, 8.743], [3.183, 0.861, 10.009], [7.399, 4.626, 5.486], [4.439, 8.884, 5.549], [8.222, 4.952, 7.934], [5.248, 6.187, 5.452], [5.6, 1.525, 9.519], [1.017, 6.368, 7.928], [5.783, 4.693, 5.87], [9.318, 7.638, 8.556], [1.794, 5.3, 13.234], [9.369, 2.721, 14.037], [2.515, 3.385, 10.74], [0.553, 8.723, 11.092], [9.657, 9.269, 10.472], [8.778, 4.847, 6.387], [4.275, 3.812, 14.316], [7.301, 9.563, 6.926], [8.658, 9.953, 6.147], [9.638, 1.817, 12.607], [4.45, 5.596, 11.77], [10.303, 7.266, 7.312], [5.074, 2.886, 11.85], [10.142, 0.188, 8.243], [4.367, 7.405, 7.617], [8.953, 2.534, 11.236], [7.586, 9.566, 8.529], [0.325, 8.695, 6.658], [10.347, 1.604, 9.01], [0.586, 2.57, 6.383], [9.551, 4.004, 11.29], [6.732, 8.081, 6.524], [7.485, 7.926, 10.51], [4.459, 7.855, 10.356], [8.726, 9.4, 20.611], [5.227, 6.677, 20.81], [1.728, 8.151, 22.196], [5.475, 5.218, 16.739], [3.469, 1.755, 22.62], [10.473, 0.314, 21.09], [5.22, 4.147, 20.614], [10.474, 5.563, 21.097], [8.746, 7.797, 18.04], [5.229, 8.15, 22.201], [2.341, 3.932, 16.719], [9.734, 10.067, 14.373], [6.975, 0.313, 21.097], [0.193, 5.654, 19.055], [6.972, 1.752, 22.625], [8.053, 8.185, 15.33], [10.477, 9.446, 22.563], [1.725, 6.676, 20.808], [8.013, 9.057, 12.783], [9.151, 4.717, 18.32], [1.723, 1.427, 20.804], [8.6, 0.34, 16.935], [8.721, 2.899, 22.201], [1.783, 9.593, 18.347], [3.527, 10.472, 18.965], [6.082, 7.476, 17.766], [10.274, 5.635, 12.413], [2.234, 1.66, 12.612], [1.721, 2.899, 22.197], [6.98, 9.446, 22.573], [0.035, 5.384, 16.732], [5.387, 2.193, 16.638], [3.476, 7.007, 22.62], [1.876, 9.409, 14.486], [9.976, 4.212, 13.946], [4.28, 3.781, 16.221], [9.582, 7.153, 16.281], [1.952, 6.302, 17.742], [10.473, 1.752, 22.621], [3.474, 5.564, 21.095], [8.726, 6.677, 20.809], [1.918, 7.487, 14.023], [10.34, 1.342, 16.939], [8.724, 1.43, 20.808], [8.639, 9.57, 18.581], [1.589, 0.505, 16.977], [3.479, 9.449, 22.572], [10.478, 7.004, 22.624], [6.767, 10.355, 18.735], [6.522, 0.642, 16.57], [5.232, 9.397, 20.615], [5.225, 1.426, 20.811], [5.232, 9.706, 16.676], [8.728, 8.15, 22.198], [6.974, 5.562, 21.098], [9.794, 2.915, 17.93], [3.204, 5.411, 18.921], [3.474, 0.313, 21.094], [6.964, 4.195, 22.575], [1.731, 9.398, 20.61], [3.145, 8.029, 18.18], [5.221, 2.901, 22.2], [7.048, 0.002, 14.706], [10.422, 0.04, 18.888], [0.948, 0.315, 13.575], [8.715, 4.149, 20.617], [6.978, 7.003, 22.626], [1.721, 4.148, 20.614], [4.917, 8.992, 18.526], [10.466, 4.195, 22.571], [3.47, 4.198, 22.572], [0.481, 7.636, 12.276], [6.07, 3.443, 13.581], [7.29, 1.178, 13.234], [0.049, 2.004, 14.998], [0.824, 3.948, 10.138], [1.301, 9.964, 11.768], [1.163, 4.766, 15.166], [3.118, 9.329, 10.668], [7.167, 5.278, 18.939], [3.456, 4.086, 12.427], [0.037, 6.73, 14.52], [6.129, 8.162, 15.891], [2.318, 3.722, 18.899], [8.051, 5.712, 16.734], [2.442, 6.419, 15.704]]}, "structure_after_r2SCAN": {"cell_angstrom": [10.5, 10.5, 28.0], "elements": "O Si O O Si O O O Si O O O Si Si O O Si O O Si Si Si O O O O O O O Si Si O O Si O Si Si O Si O O O O O O O Si O O Si O Si O Si O Si O O O Si O O O Si O O Si Si O O O O O O Hf O O Hf O Hf O Hf O O Hf O O O O O O Hf O O Hf Hf O O Hf O Hf O O O O O O Hf Hf Hf O Hf O Hf Hf O Hf O O O O Hf O O O Hf Hf O O Hf O O O Hf O O Hf O O O Hf O O O Li Li O Li O Sc Li O Sc O Li Li O O", "tags": "11101001111001111000000001101101110011010000100011111010011010010000101122212222121121212211212111112211211111222112112211221221122212111222122111111111111111", "positions_angstrom": [[7.384, 2.058, 11.484], [7.512, 7.659, 12.088], [5.996, 6.21, 9.177], [5.727, 4.44, 7.462], [4.583, 7.157, 11.87], [9.86, 3.636, 6.063], [4.069, 10.345, 7.801], [8.419, 6.393, 12.432], [8.266, 9.452, 14.276], [6.709, 3.857, 9.83], [7.815, 2.691, 14.274], [3.89, 1.062, 5.459], [5.192, 7.603, 6.247], [6.076, 2.603, 10.634], [0.72, 5.72, 10.476], [3.114, 5.947, 9.294], [1.606, 6.534, 9.442], [2.062, 2.992, 5.811], [9.553, 6.292, 6.221], [6.739, 4.906, 8.62], [4.602, 10.347, 6.256], [10.162, 10.208, 6.688], [0.714, 2.523, 7.999], [4.682, 3.587, 5.374], [3.867, 2.398, 7.717], [5.982, 7.529, 12.594], [0.702, 8.016, 17.181], [0.279, 1.008, 5.891], [8.96, 2.097, 9.607], [8.504, 8.646, 9.506], [3.622, 2.554, 6.098], [1.563, 8.138, 9.885], [3.396, 7.849, 12.681], [6.607, 5.865, 17.448], [6.201, 0.14, 6.424], [4.479, 6.776, 9.09], [2.228, 1.834, 10.978], [0.733, 1.581, 10.344], [4.22, 1.172, 8.743], [3.188, 0.869, 10.008], [7.399, 4.626, 5.486], [4.439, 8.884, 5.549], [8.222, 4.952, 7.934], [5.248, 6.187, 5.452], [5.611, 1.513, 9.49], [1.017, 6.368, 7.928], [5.783, 4.693, 5.87], [9.318, 7.638, 8.556], [1.812, 5.292, 13.16], [9.366, 2.706, 13.965], [2.493, 3.386, 10.704], [0.562, 8.736, 11.074], [9.665, 9.283, 10.456], [8.778, 4.847, 6.387], [4.233, 3.78, 14.269], [7.301, 9.563, 6.926], [8.658, 9.953, 6.147], [9.631, 1.813, 12.545], [4.483, 5.588, 11.722], [10.303, 7.266, 7.312], [5.059, 2.875, 11.815], [10.142, 0.188, 8.243], [4.367, 7.405, 7.617], [8.927, 2.535, 11.201], [7.586, 9.566, 8.529], [0.325, 8.695, 6.658], [10.347, 1.604, 9.01], [0.586, 2.57, 6.383], [9.51, 4.015, 11.244], [6.732, 8.081, 6.524], [7.496, 7.904, 10.488], [4.471, 7.866, 10.34], [8.728, 9.276, 20.487], [5.228, 6.554, 20.686], [1.729, 8.028, 22.072], [5.47, 5.115, 16.616], [3.47, 1.632, 22.496], [10.475, 0.191, 20.966], [5.221, 4.024, 20.489], [10.475, 5.44, 20.973], [8.765, 7.684, 17.965], [5.23, 8.027, 22.076], [2.291, 3.806, 16.62], [9.77, 10.018, 14.303], [6.976, 0.19, 20.973], [0.204, 5.552, 18.934], [6.974, 1.629, 22.501], [8.041, 8.185, 15.261], [10.478, 9.323, 22.439], [1.726, 6.553, 20.684], [8.015, 9.056, 12.728], [9.145, 4.652, 18.187], [1.725, 1.304, 20.68], [8.593, 0.257, 16.839], [8.722, 2.776, 22.077], [1.781, 9.524, 18.213], [3.531, 10.373, 18.833], [6.071, 7.369, 17.66], [10.267, 5.633, 12.378], [2.236, 1.68, 12.6], [1.722, 2.775, 22.073], [6.981, 9.323, 22.449], [0.007, 5.322, 16.614], [5.37, 2.105, 16.559], [3.478, 6.883, 22.496], [1.927, 9.366, 14.443], [10.026, 4.175, 13.874], [4.246, 3.684, 16.169], [9.559, 7.091, 16.172], [1.93, 6.24, 17.68], [10.475, 1.628, 22.497], [3.476, 5.44, 20.971], [8.727, 6.554, 20.685], [1.928, 7.438, 13.986], [10.321, 1.265, 16.876], [8.725, 1.306, 20.684], [8.64, 9.463, 18.468], [1.582, 0.444, 16.843], [3.48, 9.326, 22.447], [10.479, 6.881, 22.5], [6.757, 10.245, 18.621], [6.496, 0.548, 16.527], [5.233, 9.274, 20.491], [5.226, 1.302, 20.687], [5.229, 9.595, 16.556], [8.729, 8.027, 22.074], [6.975, 5.439, 20.974], [9.766, 2.846, 17.832], [3.203, 5.289, 18.776], [3.475, 0.19, 20.97], [6.966, 4.072, 22.45], [1.732, 9.275, 20.486], [3.127, 7.934, 18.092], [5.222, 2.778, 22.075], [7.078, 0.024, 14.638], [10.423, -0.05, 18.766], [0.998, 0.292, 13.589], [8.717, 4.026, 20.492], [6.98, 6.88, 22.501], [1.723, 4.024, 20.49], [4.908, 8.881, 18.414], [10.468, 4.072, 22.446], [3.471, 4.075, 22.447], [0.48, 7.632, 12.236], [6.079, 3.548, 13.56], [7.172, 1.232, 13.213], [0.004, 1.958, 14.94], [0.792, 3.94, 10.126], [1.326, 9.965, 11.756], [1.186, 4.691, 15.102], [3.119, 9.323, 10.716], [7.157, 5.167, 18.808], [3.438, 4.096, 12.387], [0.043, 6.689, 14.428], [6.124, 8.072, 15.778], [2.258, 3.626, 18.761], [8.028, 5.646, 16.594], [2.44, 6.343, 15.641]]}, "run_times": ["melt and quench of 2 cells with the learned potential PET-MAD, 64 runs (158 atoms): 2,094 to 6,253 s each on 4 vCPUs (AMD EPYC, Intel Xeon).", "r²SCAN relaxation, 127 runs (158 atoms): 86 to 1,004 s each on 16 vCPUs (AMD EPYC, Intel Xeon).", "HSE06 single point, 4 runs (158 atoms): 359 to 595 s each on 16 vCPUs (AMD EPYC, Intel Xeon)."]}